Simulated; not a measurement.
{"formula": "UReC2", "space_group": "Pnma", "property": "surface energy and work function", "of": {"face": "(1 0 0)", "termination": "URe, with C at 0.48 Å beneath it as cut"}, "method": {"name": "r²SCAN on a slab", "program": "dft", "known_error": "In our r²SCAN tests on four faces of Fe and Ni, work functions were 0.25 to 1.0 eV too low, and Fe's mean surface energy matched measurement; other magnets' are untested."}, "notes": ["The slab was started in the crystal's magnetic order, and no other was tried at the face.", "Its f electrons can settle in other orbitals than the crystal's, which isn't checked directly. In our tests that moved a metal's surface energy by about 0.1 J/m², and made an oxide's far too high.", "The surface stress is rough: in our test on one face of a metal, it went from 0.8 to 1.9 N/m with the mesh and the thickness.", "The moments are sizes, for each element's outermost atoms, however deep those lie. Each is within a sphere whose radius is about 0.4 of its atom's shortest bond, so a change in that bond at the face changes the value by that alone.", "The slab is bare and stoichiometric. A learned potential (PET-OMat) chose its cut and starting positions, from which r²SCAN relaxed it. A reconstruction may have been missed, and no other thickness was tried.", "The values leave out spin–orbit coupling.", "The remaining notes are on the crystal's structure and ground state.", "A partly filled 5f shell has several states in r²SCAN, and a calculation can end in one that is up to 0.1 eV per atom above the lowest, with another gap and another ranking of the magnetic orders. In our tests, r²SCAN's volumes for metals with moments on uranium ran from 4% too small to 7% too large. In our tests against measurement, r²SCAN bound uranium's carbides too weakly, by 0.05 to 0.3 eV per atom, and most where they have least carbon.", "DFT can miss strong correlation in the 5f bands of uranium, so the real states at the Fermi level may be quite different.", "r²SCAN can give a metal moments that are too large, or that the real one lacks, and can choose the wrong order."], "caution": "The crystal's structure or ground state is in some doubt; see the notes after the results.", "values": {"surface_energy_J_per_m2": 2.94, "work_function_eV": 3.62, "tensile_surface_stress_averaged_over_directions_N_per_m": 0.3, "outer_atoms_move_out_from_slab_middle_A": {"U": -0.04, "Re": -0.33}, "moment_within_spheres_of_topmost_atoms_μB": {"U": 1.83}, "their_moment_within_spheres_in_the_crystal_μB": {"U": 0.94}}, "structure": {"cell": {"a": 5.629, "b": 3.189, "c": 10.992}, "sites": [["U", "4c", 0.0812, 0.25, 0.1411], ["Re", "4c", 0.4244, 0.25, 0.8957], ["C", "4c", 0.164, 0.25, 0.7571], ["C", "4c", 0.2411, 0.25, 0.4922]], "relaxed_in": "r²SCAN", "starting_structure": "a calculated one from the Materials Project", "slab": {"atoms": 32, "thickness_A": 11.3, "surface_cell": {"a": 3.19, "b": 10.99, "gamma": 90.0}}}, "ground_state": {"method": "r²SCAN", "program": "dft", "energy_above_hull_meV_per_atom": 0, "magnetic_order": "ferromagnetic"}, "notes_on_the_results": {"notes": ["The cut breaks 22.8 U–Re (3.23 to 3.29 Å), 17.1 U–C (2.39 to 2.41 Å), 11.4 Re–C (2.15 to 2.17 Å), 11.4 U–U (3.61 to 3.69 Å) and 5.7 Re–Re (2.92 Å) bonds per nm², for the two new faces together.", "The remaining notes are on the crystal's structure and ground state.", "The ground state's moments on uranium are the spins alone, without the orbital moments that spin–orbit coupling brings. The real moments on uranium, and their order, may be quite different, and in many such metals they vanish."]}, "run_times": {"this_property": ["The learned potential PET-OMat, first guess at the structure, which DFT may not use (16 atoms): 12 s on 4 vCPUs (AMD EPYC).", "The learned potential PET-OMat, screening and relaxations of candidate slabs, 3 runs (at most 96 atoms): from 30 s (1 face) to 2.8 min (13 faces) on 16 vCPUs (AMD EPYC), summing to 4.2 min.", "r²SCAN relaxation in a fixed cell, 3 runs (spin-polarised, cell with vacuum): from 56 s (16 atoms, 84 k-points, 7 steps) to 8.1 min (64 atoms, 24 k-points, 9 steps) on 16 vCPUs (AMD EPYC), summing to 11 min.", "r²SCAN single point, 6 runs (spin-polarised): from 43 s (16 atoms, 170 k-points, cell with vacuum) to 5.0 min (64 atoms, 45 k-points, cell with vacuum) on 16 vCPUs (AMD EPYC), summing to 11 min.", "Together these used 7.1 vCPU-hours.", "These runs were for 3 cuts of its faces together."]}}